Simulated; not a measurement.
{"property": "core-level binding energies and their shifts (XPS)", "surface": "α-cristobalite SiO₂(101) with 4.9 single silanols per nm²", "species": "What this step leaves on the surface.", "step": "Co-reactant's ligand exchange, on α-cristobalite SiO₂(101) with 4.9 single silanols per nm²: first HfCl₄ binds at O–H and loses Cl as HCl; and in this step H₂ replaces the grafted group's Cl with H, releasing HCl", "equation": "O–HfCl₃* + H₂ → O–HfHCl₂* + HCl", "notation": "A star marks what is bound to the surface. The atoms before a grafted atom count the surface's hydrogens that its ligands have taken, and it may be bonded to more.", "molecules": ["HfCl₄, hafnium tetrachloride", "H₂, hydrogen", "HCl, hydrogen chloride"], "structure_from": "r²SCAN+rVV10 in our DFT code relaxed it, after a search with a learned potential. In that functional the step's energy is +1.98 eV, where a negative one is downhill. That doesn't show that the step occurs, and the product may have lower forms.", "series": ["Core levels after a step on α-cristobalite SiO₂(101) with 4.9 single silanols per nm²: first MCl₄ binds at O–H and loses Cl as HCl; and in this step H₂ replaces the grafted group's Cl with H, releasing HCl, changing the central atom M", "Core levels after a step on α-cristobalite SiO₂(101) with 4.9 single silanols per nm²: first HfL₄ binds at O–H and loses L as HL; and in this step H₂ replaces the grafted group's L with H, releasing HL, changing the ligand L", "Core levels after a step on α-cristobalite SiO₂(101) with 4.9 single silanols per nm²: first HfCl₄ binds at O–H and loses Cl as HCl; and in this step HY replaces the grafted group's Cl with Y, releasing HCl, changing the molecule HY"], "slab": "The slab was cut from the bulk crystal, with two sheets of tetrahedra. Its lowest layers are held at the bulk's places, and their cut bonds are capped with H. Its top was annealed with the learned potential PET-MAD-S 1.6, and r²SCAN+rVV10 then chose among several forms. Here its cell has 64 O, 32 Si, 16 H, Hf and 2 Cl in all, on 1.63 nm², which makes 0.61 of the added species per nm².", "definition": "A binding energy is the energy that takes one electron out of that atom's core shell, with the other electrons relaxed and the nuclei held, as in the main line of an X-ray photoelectron spectrum (XPS). It counts from the clean face's vacuum level, with the substrate's own lines held where they are on the clean face, as spectra are aligned in practice. A measured spectrum counts from the sample's Fermi level, and so lies several eV lower, so it's the distances between the lines here, the substrate's included, that compare with one. A shift is this line less the other, so that a positive one is a higher binding energy. Its initial-state part is the change in the depth of the shell's Kohn–Sham level without a hole, and its final-state part is the rest, which is negative where the hole is better screened. Satellites, multiplets and vibrations are left out.", "method": "Plane-wave PAW DFT in VASP 6.6.1, in r²SCAN, HSE06 and PBEsol, all on that one structure, with a cutoff of 450 eV, real-space projectors, Gaussian smearing of 0.05 eV, the Γ point, and the Coulomb kernel cut off across the vacuum. The PAW files are O, Si_GW, H, Hf_sv_GW and Cl_GW. Each energy is the difference of two self-consistent total energies, with and without the hole (ΔSCF). The hole is spherical and has no spin, and the rest of the core is frozen. The runs have no spin. The electron leaves the slab. Our own classical correction turns the thin slab, with a hole in every cell, into a thick solid with one hole. It treats the hole as a charge in a layered dielectric (after Komsa and Pasquarello, Phys. Rev. Lett. 110, 095505, 2013), whose permittivity is the slab's own answer to a field in r²SCAN. With a hole the bands' fillings are held, with few or no empty bands, so VASP's warnings of too few bands and of their order are expected. The energy is minimised until a step gains under 3 meV, or for at most 16 steps (twice, if those still gain over 30), in PBEsol from the ground state's orbitals, and then in each other functional from the last one's. That aims at the state which grows out of the ground state, though where the hole pulls an empty level down, electrons can drift into it. Charges are Bader's, from critic2, and count the hole's own. They're only a rough guide to a shift, since a hole makes its atom's basin swell, and the border between two atoms of one element moves easily. So a species' gain of Bader electrons overstates what the hole draws from the slab, most of all where its atom is bonded to the surface. A bond here is a distance within about 0.4 Å of the sum of two covalent radii.", "scale": "The calculation gives only differences, so each functional is made to match one measured line of each element, which no shift depends on: Hf 4f7/2 at 14.2 eV from the Fermi level in hafnium (as given by the X-Ray Data Booklet), with HSE06 made to match r²SCAN on HfCl4 gas instead; Cl 2p3/2 at 207.39 eV in HCl gas (as given by Beach, 1985); O 1s at 539.9 eV in H2O gas (as given by Ozaki et al., 2016); Si 2p3/2 at 107.1 eV in SiH4 gas (our estimate from the 107.3 eV that Ozaki et al., 2016 give for Si 2p, which we take for the doublet's centre). ", "known_errors": "Our lab check was on OH, water and small molecules on oxides, half of them on TiO₂. r²SCAN missed 14 measured shifts between two lines of one element in one sample by 0.30 eV on average, or 11% of their mean size (HSE06 by 0.31 eV and PBEsol by 0.29 eV), and by 1.1 at most, and had the right sign in 14 of the 14 of 0.2 eV or more. It missed 4 distances between lines of unlike elements by 0.34 eV on average, or 0.16% (HSE06 by 0.26 eV and PBEsol by 0.53 eV), and by 0.5 at most. That met our own marks. It had no case like this one, with such a species on this sort of substrate, so these values' errors may be larger. A transition metal's own line in a compound is less sure: r²SCAN missed 6 measured shifts of Ti, Cr, Fe and Co between gases by 0.45 eV on average, or 18% (HSE06 by 0.30 eV). The scale of Hf is set in a metallic crystal, and carries over to other materials less well. On such scales r²SCAN's binding energies of gases were off from measurements by -0.1 to +0.1 eV for Sn, -1.2 to -0.3 eV for Ti, -1.1 to -0.3 eV for Cr, +0.3 to +0.4 eV for Fe and +0.2 to +0.9 eV for Co (at most 0.3%), and no other element was tested. A distance between such a line and another element's has that error too, and shifts between like compounds should be surer. On the molecules by which we chose the PAW files, r²SCAN's shifts differed on average from those of all-electron PySCF, whose whole core relaxes, by 0.04 eV for Hf (2%; 3 molecules; 0.25 eV in the final-state part alone), 0.09 eV for Cl (3%; 7 molecules; 0.03 eV in the final-state part alone), 0.03 eV for O (2%; 8 molecules; 0.05 eV in the final-state part alone) and 0.18 eV for Si (7%; 6 molecules; 0.11 eV in the final-state part alone). In tests on a few insulators and semiconductors, a line moved by 0.03 eV on average and 0.16 at most with the holes twice as far apart, at the same coverage (21 holes, in PBEsol); by 0.03 eV on average and 0.10 at most with a thicker slab (9 holes, in PBEsol); by 0.01 eV on average and 0.08 at most with a finer k-mesh (15 holes, in PBEsol); by 0.03 eV on average and 0.13 at most with a cutoff of 600 eV and exact projectors (9 holes, in r²SCAN). Between our thin slabs of one compound, the distance of the substrate's own lines from each other varies by up to about 0.4 eV (0.7 in SrTiO₃). No shift of a surface species from a free molecule was checked against measurements, and such a one also has the error of the face's vacuum level. The lines are for this coverage, and include the field of the species in the other cells. In three PBEsol tests outside metals, a quarter of the coverage moved a line by 0.14 to 0.37 eV, or 14 to 27% of the species' change to the vacuum level. A line also depends on its structure: bonds 0.02 Å shorter moved one molecule's Hf 4f by 0.22 eV.", "substrate": {"about": "Its own lines are of a hole on one atom near the clean slab's middle, which is only 4 Å under its outermost atoms, moved by their initial-state shifts to the mean of that element's atoms there.", "binding_energy_eV": {"Si 2p3/2": {"r²SCAN": 108.64, "HSE06": 108.69, "PBEsol": 108.4}, "O 1s": {"r²SCAN": 537.97, "HSE06": 537.95, "PBEsol": 537.94}}, "electronic_permittivity_in_the_slab's_middle_in_r²SCAN": 2.2, "change_of_the_vacuum_level_from_the_clean_face's_in_r²SCAN_eV": 0.42}, "lines": [{"line": "Hf 4f7/2", "atom": "Hf1", "which_is": "Hf in Cl2HHf, bonded to H and 2 Cl, and to 2 O of the surface", "atoms_like_it_with_itself": 1, "bond_lengths_ang": {"H": [1.84], "Cl": [2.32, 2.4], "surface O": [1.92, 2.3]}, "height_over_the_clean_face's_outermost_heavy_atom_ang": 1.2, "binding_energy_eV": {"r²SCAN": 22.78, "HSE06": 22.76, "PBEsol": 22.42}, "shifts": [{"from": "free HfCl4's Hf bonded to 4 Cl", "eV": {"r²SCAN": -1.49, "HSE06": -1.51, "PBEsol": -1.47}, "initial-state_part_in_r²SCAN_eV": -0.95, "final-state_part_in_r²SCAN_eV": -0.54}], "in_r²SCAN": {"bader_charge_without_and_with_the_hole_e": [2.39, 2.42], "species'_gain_of_bader_electrons_with_the_hole": 0.31, "correction_for_the_hole's_images_already_included_eV": 2.21}}, {"line": "Cl 2p3/2", "atom": "Cl2", "which_is": "Cl in Cl2HHf, bonded to Hf", "atoms_like_it_with_itself": 2, "bond_lengths_ang": {"Hf": [2.32]}, "height_over_the_clean_face's_outermost_heavy_atom_ang": 3.0, "binding_energy_eV": {"r²SCAN": 204.61, "HSE06": 204.64, "PBEsol": 204.66}, "shifts": [{"from": "free HfCl4's Cl bonded to Hf", "eV": {"r²SCAN": -1.51, "HSE06": -1.51, "PBEsol": -1.48}, "initial-state_part_in_r²SCAN_eV": -0.99, "final-state_part_in_r²SCAN_eV": -0.52}], "in_r²SCAN": {"bader_charge_without_and_with_the_hole_e": [-0.61, 0.12], "species'_gain_of_bader_electrons_with_the_hole": 0.16, "range_of_the_like_atoms'_initial-state_shifts_from_this_one_eV": [0.0, 0.24], "correction_for_the_hole's_images_already_included_eV": 2.31}}, {"line": "O 1s", "atom": "O3", "which_is": "surface O bonded to H and Si, and to Hf of the species", "atoms_like_it_with_itself": 1, "bond_lengths_ang": {"H": [0.98], "Si": [1.67], "species Hf": [2.3]}, "hydrogen_bonds": ["donated to O, 2.18 Å from the H"], "height_over_the_clean_face's_outermost_heavy_atom_ang": 0.0, "binding_energy_eV": {"r²SCAN": 539.37, "HSE06": 539.38, "PBEsol": 539.27}, "shifts": [{"from": "the substrate's own line", "eV": {"r²SCAN": 1.4, "HSE06": 1.43, "PBEsol": 1.33}, "initial-state_part_in_r²SCAN_eV": 1.3, "final-state_part_in_r²SCAN_eV": 0.1}], "in_r²SCAN": {"bader_charge_without_and_with_the_hole_e": [-1.48, -0.92], "correction_for_the_hole's_images_already_included_eV": 2.07}}, {"line": "O 1s", "atom": "O4", "which_is": "surface O bonded to Si, and to Hf of the species", "atoms_like_it_with_itself": 1, "bond_lengths_ang": {"Si": [1.62], "species Hf": [1.92]}, "height_over_the_clean_face's_outermost_heavy_atom_ang": -0.3, "binding_energy_eV": {"r²SCAN": 537.26, "HSE06": 537.22, "PBEsol": 537.28}, "shifts": [{"from": "the substrate's own line", "eV": {"r²SCAN": -0.72, "HSE06": -0.73, "PBEsol": -0.66}, "initial-state_part_in_r²SCAN_eV": -0.12, "final-state_part_in_r²SCAN_eV": -0.6}], "in_r²SCAN": {"bader_charge_without_and_with_the_hole_e": [-1.43, -0.82], "correction_for_the_hole's_images_already_included_eV": 2.08}}], "agreement_of_the_functionals": {"shifts_whose_sign_they_agree_on": 4, "shifts_whose_sign_they_disagree_on": 0, "their_mean_span": "0.06 eV, or 5% of the shifts' mean size"}, "clean_face's_top_atoms'_binding_energies_in_r²SCAN_eV": ["O bonded to H and Si, 0.3 Å deep: 538.52", "O bonded to 2 Si, 1.3 Å deep: 538.13", "O bonded to 2 Si, 1.9 Å deep: 538.04", "O bonded to 2 Si, 2.9 Å deep: 537.98"], "structure": {"about": "In Å, with z along the outward normal. The atoms with lines are numbered, and the rest of the species and the slab's nearest atoms follow.", "cell_ang": [[12.857, 0.0, 0.0], [-2.052, 12.692, 0.0], [0.0, 0.0, 22.0]], "atoms": ["Hf1 0.00 0.00 0.00", "Cl2 -1.44 -0.30 1.79", "O3 1.93 -0.04 -1.25", "O4 -1.16 -0.28 -1.51", "Cl 0.73 2.24 0.42", "H 0.89 -1.56 0.40", "H 2.27 -0.96 -1.22", "Si -1.53 -0.85 -2.98", "Si 2.28 0.79 -2.66", "H -1.09 3.13 -0.53", "H 1.78 -3.37 -0.84", "O 0.94 1.63 -2.96", "O -0.71 -2.23 -3.17", "O 2.51 -0.34 -3.78", "O -1.05 0.25 -4.07", "O -3.08 -1.20 -3.20", "O 3.54 1.78 -2.51", "O 2.23 -3.09 -1.64", "O -1.82 3.40 -1.11", "Si -0.25 1.66 -4.06", "O 4.66 -1.55 -2.93", "Si 3.54 -1.55 -4.08"]}, "run_times": ["the ground state of a slab in VASP, in PBEsol and then r²SCAN and then HSE06, with its answer to a field (115 atoms): 1,887 s on 16 vCPUs (AMD EPYC).", "a core hole of a slab in VASP, in PBEsol and then r²SCAN and then HSE06, 4 runs (115 atoms): 635 to 900 s each on 16 vCPUs (AMD EPYC, Intel Xeon)."]}